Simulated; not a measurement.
{"formula": "AlIrF6", "space_group": "R-3", "property": "lattice thermal conductivity", "of": {"temperature_K": 300}, "method": {"name": "the phonons' Boltzmann equation with three-phonon, four-phonon and isotope scattering, and wave-like tunnelling between branches, on forces from r²SCAN", "program": "The DFT code, phono3py 4.13 and FourPhonon 1.3, with our own scripts for the force constants", "known_error": "In our test of r²SCAN near 300 K on 44 crystals that are bonded in three dimensions, it lay typically 13% above single crystals' measured values and 50% above polycrystals', and one in ten was off by a factor of 2."}, "notes": ["The conductivity is a mean over directions, for the perfect lattice as it is at 0 K, whether or not that survives to this temperature.", "The force constants were fitted to the forces in 170 randomly displaced supercells, with Born charges found by perturbation theory with r²SCAN.", "The strongest bonds set the cubic forces' share, which says little of a loosely held atom.", "The carriers' medians are weighted by the heat that each mode carries, and that of the free path needn't be the product of the other two. These medians follow whichever modes still carry the heat, so more scattering can raise them.", "Branches are counted from the lowest at each wavevector.", "The phonons' mesh has 1,089 wavevectors, and a listed mode's share of the heat is that of all its equivalent wavevectors together. The modes nearest Γ also stand for the longer waves that the mesh misses, so their shares, and those of the lowest frequencies, depend on the mesh.", "Tunnelling between branches is in the conductivity, and is left out of the shares of the heat and of the medians.", "The grains' walls are taken to scatter every phonon. The values by axis within one grain include tunnelling.", "The crystal is taken as perfectly ordered, and any mixing of its elements on one kind of site, as in a solid solution, would usually lower the conductivity, and greatly if their masses differ widely.", "Wavevectors q are in the reciprocal axes of the conventional cell.", "The values leave out spin–orbit coupling.", "The remaining notes are on the crystal's structure and ground state.", "In our tests on compounds of Rh, Ir, Pd, Pt or Au with oxygen or a halogen, the gap in r²SCAN was typically 30 to 50% narrower than HSE06's, which may itself be too wide.", "With spin–orbit coupling a gap in r²SCAN is usually too narrow, so it needn't be nearer the real one than the gap without."], "values": {"conductivity_W_per_m_K": 19, "conductivity_by_axis_W_per_m_K": {"a": 17, "b": 17, "c": 22}, "isotopically_pure_conductivity_W_per_m_K": 19, "conductivity_in_100_nm_grains_W_per_m_K": 11, "conductivity_by_axis_within_one_100_nm_grain_W_per_m_K": {"a": 10, "b": 10, "c": 13}, "frequency_below_which_heat_is_carried_in_100_nm_grains_cm-1": {"50%": 85, "90%": 243}, "percent_of_heat_by_the_lowest_three_branches_in_100_nm_grains": 80, "lattice_thermal_diffusivity_mm2_per_s": 6.6, "isochoric_heat_capacity_MJ_per_m3_K": 2.83, "heat_carriers": {"median_free_path_nm": 56, "median_speed_km_per_s": 3.7, "median_lifetime_ps": 15, "percent_of_heat_capacity_that_carries_half_the_heat": 1.7}, "frequency_below_which_heat_is_carried_cm-1": {"50%": 65, "90%": 187}, "percent_of_heat_by_frequency_cm-1": {"0 to 50": 37, "50 to 100": 40, "100 to 150": 11, "150 to 200": 3, "200 to 250": 3, "250 to 300": 1, "over 300": 4}, "percent_of_heat_by_branch": {"1": 38, "2": 32, "3": 18, "4": 1, "5": 1, "6": 2, "7 to 24": 8}, "modes_that_carry_the_most_heat": [{"branch": 1, "at": "q = (1/11, 0, 0)", "equivalent_wavevectors": 6, "frequency_cm-1": 17, "speed_km_per_s": 4.0, "lifetime_ps": 140, "percent_of_heat": 5.1}, {"branch": 2, "at": "q = (1/11, 0, 0)", "equivalent_wavevectors": 6, "frequency_cm-1": 24, "speed_km_per_s": 5.0, "lifetime_ps": 83, "percent_of_heat": 4.7}, {"branch": 2, "at": "q = (0, 1/11, 1/3)", "equivalent_wavevectors": 6, "frequency_cm-1": 29, "speed_km_per_s": 4.2, "lifetime_ps": 75, "percent_of_heat": 3.0}, {"branch": 3, "at": "q = (1/11, 0, 0)", "equivalent_wavevectors": 6, "frequency_cm-1": 33, "speed_km_per_s": 5.5, "lifetime_ps": 42, "percent_of_heat": 2.8}, {"branch": 1, "at": "q = (0, 1/11, 1/3)", "equivalent_wavevectors": 6, "frequency_cm-1": 23, "speed_km_per_s": 2.7, "lifetime_ps": 100, "percent_of_heat": 1.7}, {"branch": 1, "at": "q = (1/11, 1/11, 0)", "equivalent_wavevectors": 6, "frequency_cm-1": 25, "speed_km_per_s": 2.9, "lifetime_ps": 95, "percent_of_heat": 1.5}, {"branch": 1, "at": "q = (2/11, 0, 0)", "equivalent_wavevectors": 6, "frequency_cm-1": 34, "speed_km_per_s": 3.9, "lifetime_ps": 46, "percent_of_heat": 1.2}, {"branch": 2, "at": "q = (1/11, 0, 1/3)", "equivalent_wavevectors": 6, "frequency_cm-1": 44, "speed_km_per_s": 4.9, "lifetime_ps": 22, "percent_of_heat": 1.2}], "heat_capacity_weighted_anharmonic_linewidth_percent_of_frequency": 1.4, "cubic_forces_at_classical_thermal_displacements_percent_of_harmonic": 16, "four_phonon_percent_of_heat_carrying_phonons_scattering": 6, "tunnelling_percent_of_conductivity": 2}, "structure": {"cell": {"a": 4.876, "c": 13.167}, "sites": [["Al", "3a", 0, 0, 0], ["Ir", "3b", 0, 0, 0.5], ["F", "18f", 0.0216, 0.3722, 0.7454]], "relaxed_in": "r²SCAN", "starting_structure": "a calculated one from the Alexandria database"}, "ground_state": {"method": "r²SCAN", "program": "dft", "energy_above_hull_meV_per_atom": 38, "magnetic_order": "none"}, "notes_on_the_results": {"notes": ["The conductivity would be 6% higher without four-phonon scattering, and 1% lower in the relaxation-time approximation.", "Our own correction for the longest sound waves, which phono3py's mesh samples poorly, gives 10% of the conductivity.", "By the fitted force constants, the lowest optical mode at Γ is 168 cm⁻¹, with 100% of its kinetic energy on F; and the lowest mode of the waves that double the cell, at q = (0, 1/2, 1), is 89 cm⁻¹, with 69% of its kinetic energy on Ir and 25% on F. A mode can be low because its atoms are heavy, so these shares needn't show which atom is held most loosely.", "A separate calculation of its harmonic spectrum, by frozen waves, found no imaginary mode at its own wavevectors."]}, "run_times": {"this_property": ["Drawing of randomly displaced supercells: 1 s on 4 vCPUs (AMD EPYC).", "r²SCAN single point, 174 runs: from 6 s (24 atoms, 12 k-points) to 28 s (40 atoms, 12 k-points) on 4 vCPUs (AMD EPYC), summing to 40 min.", "r²SCAN DFPT permittivity and Born charges with their ground state (8 atoms, 196 k-points, further k-points of its own for the field's response): 10 s on 16 vCPUs (AMD EPYC).", "phono3py and FourPhonon, phonon Boltzmann transport with three-phonon scattering and randomly sampled four-phonon processes, after a fit of force constants to given forces (8 atoms, 1,089 three-phonon q-points): 3.4 min on 16 vCPUs (AMD EPYC).", "Together these used 3.6 vCPU-hours."]}}